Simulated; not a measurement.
{"formula": "Ta3N5", "space_group": "Cmcm", "property": "cell", "units": {"volume": "Å³ per atom", "a": "Å", "b": "Å", "c": "Å"}, "notes": ["The measured volume is a single paper's, mostly at room temperature, and other papers' can differ from it by 1 or 2%.", "A calculated cell leaves out zero-point and thermal expansion, unless its method names them.", "The starting structure is a measured one from the Crystallography Open Database, with 16 atoms in the primitive cell.", "A method without structure_from relaxed the crystal itself. Its time sums all of its runs on this crystal, with any search of magnetic orders. A method with structure_from starts from that ground state, whose runs its time leaves out, and so does one with relaxed_again_from, which then relaxes the crystal by its own method. Runs on elements and free atoms, which many crystals share, are mostly left out too. Machines differ, so like runs' times can differ severalfold. K-points are counted before symmetry."], "calculated": {"the local density approximation": [{"method": "LDA", "program": "our DFT code", "values": {"volume": 12.44, "a": 3.852, "b": 10.156, "c": 10.173}, "vCPU_hours": 0.074, "longest_run": "Our DFT code, LDA single point with band energies (16 atoms, 48 k-points, bands at 83 k-points): 14 s on 4 vCPUs (Intel Xeon)"}], "GGAs": [{"method": "AM05", "program": "VASP 6.6.1", "values": {"volume": 12.66, "a": 3.877, "b": 10.211, "c": 10.234}}, {"method": "BLYP", "program": "our DFT code", "values": {"volume": 13.36, "a": 3.919, "b": 10.416, "c": 10.472}, "vCPU_hours": 0.076, "longest_run": "Our DFT code, BLYP single point with band energies (16 atoms, 48 k-points, bands at 24 k-points): 14 s on 4 vCPUs (Intel Xeon)"}, {"method": "PBE", "program": "VASP 6.6.1", "values": {"volume": 13.0, "a": 3.902, "b": 10.31, "c": 10.344}}, {"method": "PBE", "program": "our DFT code", "values": {"volume": 12.99, "a": 3.902, "b": 10.305, "c": 10.339}, "vCPU_hours": 0.064, "longest_run": "Our DFT code, PBE relaxation (16 atoms, 48 k-points, 7 steps): 12 s on 4 vCPUs (Intel Xeon)"}, {"method": "PBEsol", "program": "our DFT code", "values": {"volume": 12.67, "a": 3.878, "b": 10.215, "c": 10.237}, "vCPU_hours": 0.064, "longest_run": "Our DFT code, PBEsol single point (16 atoms, 48 k-points, spin-polarised): 13 s on 4 vCPUs (AMD EPYC)"}, {"method": "PBEsol", "program": "VASP 6.6.1", "values": {"volume": 12.69, "a": 3.879, "b": 10.221, "c": 10.242}}, {"method": "revPBE", "program": "our DFT code", "values": {"volume": 13.13, "a": 3.915, "b": 10.342, "c": 10.38}, "vCPU_hours": 0.063, "longest_run": "Our DFT code, revPBE single point with band energies (16 atoms, 48 k-points, bands at 82 k-points): 13 s on 4 vCPUs (AMD EPYC)"}, {"method": "RPBE", "program": "our DFT code", "values": {"volume": 13.19, "a": 3.92, "b": 10.356, "c": 10.396}, "vCPU_hours": 0.073, "longest_run": "Our DFT code, RPBE single point with band energies (16 atoms, 48 k-points, bands at 82 k-points): 14 s on 4 vCPUs (Intel Xeon)"}], "GGAs with dispersion forces": [{"method": "BEEF-vdW", "program": "VASP 6.6.1", "values": {"volume": 13.03, "a": 3.897, "b": 10.323, "c": 10.362}}, {"method": "optB86b-vdW", "program": "VASP 6.6.1", "values": {"volume": 12.85, "a": 3.891, "b": 10.271, "c": 10.291}}, {"method": "optB88-vdW", "program": "VASP 6.6.1", "values": {"volume": 12.97, "a": 3.895, "b": 10.31, "c": 10.336}}, {"method": "PBE+D3", "program": "our DFT code", "values": {"volume": 12.79, "a": 3.885, "b": 10.25, "c": 10.276}, "vCPU_hours": 0.069, "longest_run": "Our DFT code, PBE+D3 single point with band energies (16 atoms, 48 k-points, bands at 82 k-points): 14 s on 4 vCPUs (Intel Xeon)"}, {"method": "rev-vdW-DF2", "program": "VASP 6.6.1", "values": {"volume": 12.87, "a": 3.889, "b": 10.279, "c": 10.299}}, {"method": "revPBE+D3", "program": "our DFT code", "values": {"volume": 12.74, "a": 3.883, "b": 10.232, "c": 10.258}, "vCPU_hours": 0.062, "longest_run": "Our DFT code, revPBE+D3 single point with band energies (16 atoms, 48 k-points, bands at 83 k-points): 13 s on 4 vCPUs (AMD EPYC)"}, {"method": "rVV10", "program": "VASP 6.6.1", "values": {"volume": 13.24, "a": 3.912, "b": 10.391, "c": 10.425}}, {"method": "vdW-DF-cx", "program": "VASP 6.6.1", "values": {"volume": 12.76, "a": 3.885, "b": 10.242, "c": 10.257}}, {"method": "vdW-DF2", "program": "VASP 6.6.1", "values": {"volume": 13.63, "a": 3.934, "b": 10.502, "c": 10.559}}, {"method": "vdW-DF3-opt2", "program": "VASP 6.6.1", "values": {"volume": 12.83, "a": 3.887, "b": 10.27, "c": 10.289}}], "meta-GGAs": [{"method": "LAK", "program": "VASP 6.6.1", "values": {"volume": 13.01, "a": 3.883, "b": 10.331, "c": 10.379}}, {"method": "MS2", "program": "VASP 6.6.1", "values": {"volume": 12.7, "a": 3.879, "b": 10.226, "c": 10.248}}, {"method": "OFR2", "program": "VASP 6.6.1", "values": {"volume": 12.76, "a": 3.88, "b": 10.247, "c": 10.265}}, {"method": "revTPSS", "program": "VASP 6.6.1", "values": {"volume": 12.83, "a": 3.905, "b": 10.239, "c": 10.269}}, {"method": "r²SCAN", "program": "our DFT code", "values": {"volume": 12.78, "a": 3.873, "b": 10.261, "c": 10.296}, "vCPU_hours": 0.16, "longest_run": "Our DFT code, r²SCAN relaxation (16 atoms, 48 k-points, 7 steps): 84 s on 4 vCPUs (Intel Xeon)"}, {"method": "r²SCAN", "program": "VASP 6.6.1", "values": {"volume": 12.79, "a": 3.874, "b": 10.263, "c": 10.297}}, {"method": "r²SCAN", "program": "ABINIT 10.8.3", "values": {"volume": 12.8, "a": 3.879, "b": 10.26, "c": 10.296}}, {"method": "r²SCAN+D3", "program": "our DFT code", "values": {"volume": 12.7, "a": 3.866, "b": 10.237, "c": 10.269}, "vCPU_hours": 0.099, "longest_run": "Our DFT code, r²SCAN+D3 single point with band energies (16 atoms, 48 k-points, bands at 19 k-points): 15 s on 4 vCPUs (Intel Xeon)"}, {"method": "r²SCAN+D4", "program": "our DFT code", "values": {"volume": 12.72, "a": 3.866, "b": 10.244, "c": 10.278}, "vCPU_hours": 0.09, "longest_run": "Our DFT code, r²SCAN+D4 single point with band energies (16 atoms, 48 k-points, bands at 19 k-points): 16 s on 4 vCPUs (Intel Xeon)"}, {"method": "r²SCAN+rVV10", "program": "our DFT code", "values": {"volume": 12.72, "a": 3.867, "b": 10.242, "c": 10.273}, "vCPU_hours": 0.14, "longest_run": "Our DFT code, r²SCAN+rVV10 single point (16 atoms, 48 k-points, spin-polarised): 14 s on 4 vCPUs (AMD EPYC)"}, {"method": "r²SCAN-L", "program": "VASP 6.6.1", "values": {"volume": 12.9, "a": 3.886, "b": 10.293, "c": 10.322}}, {"method": "SCAN", "program": "VASP 6.6.1", "values": {"volume": 12.66, "a": 3.852, "b": 10.241, "c": 10.274}}], "hybrid functionals": [{"method": "B3LYP", "program": "our DFT code", "values": {"volume": 13.04, "a": 3.886, "b": 10.337, "c": 10.389}, "vCPU_hours": 0.57, "longest_run": "Our DFT code, B3LYP single point with band energies (16 atoms, 81 k-points, bands at 7 k-points): 56 s on 16 vCPUs (AMD EPYC)"}, {"method": "HSE06", "program": "our DFT code", "values": {"volume": 12.72, "a": 3.867, "b": 10.244, "c": 10.275}, "vCPU_hours": 1.2, "longest_run": "Our DFT code, HSE06 relaxation (16 atoms, 24 k-points, 6 steps): 2.1 min on 16 vCPUs (Intel Xeon)"}, {"method": "HSE06+D3", "program": "our DFT code", "values": {"volume": 12.49, "a": 3.848, "b": 10.178, "c": 10.202}, "vCPU_hours": 0.35, "longest_run": "Our DFT code, HSE06+D3 relaxation (16 atoms, 24 k-points, 6 steps): 28 s on 16 vCPUs (AMD EPYC)"}, {"method": "HSEsol", "program": "our DFT code", "values": {"volume": 12.53, "a": 3.851, "b": 10.191, "c": 10.214}, "vCPU_hours": 1.4, "longest_run": "Our DFT code, HSEsol relaxation (16 atoms, 24 k-points, 7 steps): 2.5 min on 16 vCPUs (Intel Xeon)"}, {"method": "PBE0", "program": "our DFT code", "values": {"volume": 12.72, "a": 3.867, "b": 10.246, "c": 10.277}, "vCPU_hours": 0.52, "longest_run": "Our DFT code, PBE0 relaxation (16 atoms, 24 k-points, 6 steps): 60 s on 16 vCPUs (AMD EPYC)"}, {"method": "r²SCAN0", "program": "our DFT code", "values": {"volume": 12.62, "a": 3.852, "b": 10.224, "c": 10.258}, "vCPU_hours": 0.94, "longest_run": "Our DFT code, r²SCAN0 single point with band energies (16 atoms, 81 k-points, bands at 7 k-points): 96 s on 16 vCPUs (Intel Xeon)"}, {"method": "r²SCANh", "program": "our DFT code", "values": {"volume": 12.72, "a": 3.863, "b": 10.246, "c": 10.281}, "vCPU_hours": 0.3, "longest_run": "Our DFT code, r²SCANh relaxation (16 atoms, 24 k-points, 6 steps): 24 s on 16 vCPUs (Intel Xeon Platinum 8488C)"}]}, "without_a_value": [{"methods": ["HSE06 in VASP"], "why": "It gave no result. The electrons did not reach self-consistency."}]}